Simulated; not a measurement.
{"formula": "K3NaFe2O8", "space_group": "P-3m1", "property": "electric field gradients and quadrupole couplings", "method": {"name": "r²SCAN+U (U = 2.5 eV on Fe)", "program": "dft", "known_error": "In our tests on 74 crystals, none a known magnet or with a U, 83 quadrupole couplings lay typically 10% from the measured ones, but small ones can be far off, and in four salts with nearly degenerate d orbitals Fe's Mössbauer splittings were mostly 1.6 to 3 times too large."}, "notes": ["The gradients are for atoms at rest. Vzz is the tensor's principal value of largest size. A coupling is the size of eQVzz/h, for the isotope's tabulated quadrupole moment Q (Stone, IAEA, INDC(NDS)-0833, 2021). A site's number counts its element's sites in the structure's order.", "The gradients are those of the magnetic state, whose order, uneven filling of the orbitals or slight distortion can give a site a gradient or an asymmetry that the structure's symmetry forbids. Where it makes a site's atoms differ, the largest is given. An NQR line leaves out the hyperfine field of that order, which would split it.", "The remaining notes are on the crystal's structure and ground state.", "In our tests on oxides, the gap in r²SCAN with a U missed measured ones by 0.5 eV on average, and was about as often too wide as too narrow.", "r²SCAN+U can choose the wrong magnetic order, or give one to a crystal that really has none."], "caution": "The crystal's structure or ground state is in some doubt; see the notes after the results.", "structure": {"cell": {"a": 5.77, "c": 7.485}, "sites": [["K", "1a", 0, 0, 0], ["K", "2d", "1/3", "2/3", 0.3407], ["Na", "1b", 0, 0, 0.5], ["Fe", "2d", "1/3", "2/3", 0.7776], ["O", "2d", "1/3", "2/3", 0.9933], ["O", "6i", 0.1798, 0.8202, 0.6971]], "relaxed_in": "r²SCAN+U (U = 2.5 eV on Fe)", "starting_structure": "a calculated one from the Materials Project"}, "values": {"sites": {"K1": {"Vzz_1e21_V_per_m2": -2.03, "asymmetry": 0.0, "isotope": "39K", "quadrupole_coupling_size_MHz": 2.96, "highest_NQR_line_MHz": 1.48}, "K2": {"Vzz_1e21_V_per_m2": 0.22, "asymmetry": 0.06, "isotope": "39K", "quadrupole_coupling_size_MHz": 0.315, "highest_NQR_line_MHz": 0.158}, "Na": {"Vzz_1e21_V_per_m2": -0.36, "asymmetry": 0.01, "Vzz_axis": "along c", "isotope": "23Na", "quadrupole_coupling_size_MHz": 0.913, "highest_NQR_line_MHz": 0.456}, "Fe": {"Vzz_1e21_V_per_m2": 0.76, "asymmetry": 0.03}, "O1": {"Vzz_1e21_V_per_m2": 10.2, "asymmetry": 0.0, "isotope": "17O", "quadrupole_coupling_size_MHz": 6.28, "highest_NQR_line_MHz": 1.89}, "O2": {"Vzz_1e21_V_per_m2": 11.0, "asymmetry": 0.04, "isotope": "17O", "quadrupole_coupling_size_MHz": 6.83, "highest_NQR_line_MHz": 2.05}}}, "ground_state": {"method": "r²SCAN+U", "program": "dft", "energy_above_hull_meV_per_atom": 88, "magnetic_order": "antiferromagnetic"}, "notes_on_the_results": {"notes": ["The remaining notes are on the crystal's structure and ground state.", "The electrons with a U may settle in several states, and this is the lowest that a search found in this cell."]}, "run_times": {"this_property": ["r²SCAN+U single point with electric field gradients (28 atoms, 120 k-points, spin-polarised): 55 s on 16 vCPUs (AMD EPYC)."]}}